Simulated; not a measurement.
{"formula": "NH4NiGa2(PO4)3·2H2O", "space_group": "C2/c", "property": "relaxed structure and formation energy", "method": {"name": "r²SCAN+U (U = 2.4 eV on Ni)", "program": "dft", "known_error": "On oxides and halides with a U in our tests, it missed measured formation enthalpies by 0.03 eV per atom and volumes by 1% on average. Its competing phases and elements may have used one too. Put on one zero, their energies agreed within 0.13 meV per atom in nine of ten, but about one magnetic run in fifty ended in another state."}, "notes": ["A learned potential took the relaxation's first steps, and DFT finished it. No distortion of lower symmetry was looked for, except any that an order of spins or orbitals brings, so the crystal may be unstable against one.", "The hull is built from a list of measured and predicted phases of these elements, in the same method. Most of those were relaxed by a learned potential and then loosely by DFT, which in a few left the potential's cell as it was.", "The energies of the metals with a U, and of O₂, F₂ and Cl₂, each have a shift that is fitted to measured formation enthalpies.", "The formation energy leaves out zero-point energy, which matters with so much hydrogen, and in our tests those of compounds rich in N–H bonds lay 0.06 to 0.19 eV per atom below their measured enthalpies.", "A label such as H1 counts that element's sites, in the structure's order.", "Our list of phases has no other structure of this formula, so none was compared.", "In our tests on oxides of divalent Mn or Ni, the gap in r²SCAN with a U was mostly too narrow, by up to 1.8 eV.", "r²SCAN+U can choose the wrong magnetic order, or give one to a crystal that really has none."], "caution": "Some of these results are doubtful; see the notes after them.", "structure": {"cell": {"a": 13.309, "b": 10.105, "c": 8.89, "beta": 107.51}, "sites": [["N", "4e", 0, 0.127, 0.25], ["H", "8f", 0.0373, 0.1867, 0.3422], ["H", "8f", 0.0523, 0.0655, 0.2184], ["H", "8f", 0.1404, 0.2756, 0.0438], ["H", "8f", 0.1456, 0.1276, 0.9934], ["Ni", "4e", 0, 0.7754, 0.25], ["Ga", "8f", 0.171, 0.4261, 0.5683], ["P", "4e", 0, 0.5008, 0.25], ["P", "8f", 0.211, 0.1267, 0.6797], ["O", "8f", 0.0575, 0.4085, 0.3853], ["O", "8f", 0.073, 0.4012, 0.6994], ["O", "8f", 0.1001, 0.1011, 0.687], ["O", "8f", 0.0987, 0.2036, 0.9814], ["O", "8f", 0.2053, 0.4086, 0.1609], ["O", "8f", 0.2274, 0.0411, 0.5458], ["O", "8f", 0.2365, 0.2724, 0.657]], "relaxed_in": "r²SCAN+U (U = 2.4 eV on Ni)", "before_relaxation": {"source": "a calculated one from the Materials Project", "space_group": "C2/c", "cell": {"a": 13.236, "b": 10.089, "c": 8.906, "beta": 107.66}, "sites": [["N", "4e", 0, 0.127, 0.25], ["H", "8f", 0.0445, 0.187, 0.3374], ["H", "8f", 0.0475, 0.0653, 0.2074], ["H", "8f", 0.1426, 0.2757, 0.0431], ["H", "8f", 0.1482, 0.1263, 0.9926], ["Ni", "4e", 0, 0.7766, 0.25], ["Ga", "8f", 0.1709, 0.4262, 0.569], ["P", "4e", 0, 0.5019, 0.25], ["P", "8f", 0.2103, 0.1259, 0.678], ["O", "8f", 0.0571, 0.4096, 0.3851], ["O", "8f", 0.0734, 0.4001, 0.6999], ["O", "8f", 0.0986, 0.1005, 0.6838], ["O", "8f", 0.1015, 0.2036, 0.979], ["O", "8f", 0.206, 0.4085, 0.1624], ["O", "8f", 0.227, 0.0395, 0.5453], ["O", "8f", 0.2365, 0.2709, 0.6545]]}}, "values": {"formation_energy_eV_per_atom": -1.764, "energy_above_hull_meV_per_atom": 0, "band_gap_eV": 4.65, "gap_is_direct": false, "least_direct_gap_eV": 4.8, "density_g_per_cm3": 3.13, "volume_Å3_per_atom": 9.83, "magnetic_order": "ferromagnetic", "kind_of_order_is_decided_in_this_method": false, "net_moment_μB_per_formula_unit": 2.0, "dimensions_of_bonding": 3, "is_polar": false, "nearest_neighbours_Å": {"H–O": 0.98, "N–H": 1.02, "P–O": 1.52, "Ga–O": 1.84, "Ni–O": 2.02}, "neighbours": {"N": "4 H (2 at 1.02 and 2 at 1.03 Å)", "H1": "1 N at 1.02 Å, facing 1 O at 2.28 Å (N–H···O 136°)", "H2": "1 N at 1.03 Å, facing 1 O at 1.85 Å (N–H···O 151°)", "H3": "1 O at 0.98 Å, facing 1 O at 1.76 Å (O–H···O 175°)", "H4": "1 O at 0.98 Å, facing 1 O at 2.00 Å (O–H···O 169°)", "Ni": "6 O (2 at 2.02, 2 at 2.09 and 2 at 2.14 Å) [NiO₆ octahedron, angles 67 to 104°]", "Ga": "5 O at 1.84 to 2.01 Å [GaO₅ trigonal bipyramid]", "P1 and P2": "4 O at 1.52 to 1.56 Å", "O1, O5, O6 and O7": "1 P at 1.53 to 1.56 Å and 1 Ga at 1.84 to 1.95 Å (P–O–Ga 126 to 140°)", "O2": "1 P at 1.55 Å, 1 Ga at 2.01 Å and 1 Ni at 2.14 Å", "O3": "1 P at 1.52 Å and 1 Ni at 2.02 Å (P–O–Ni 129°)", "O4": "2 H at 0.98 Å (107° apart) and 1 Ni at 2.09 Å"}, "shortest_distances_of_other_pairs_Å": {"Ni–Ga": 3.76}, "lowest_mixture_of_other_formulas": [{"formula": "GaPO4·H2O", "space_group": "C2/c", "share_of_atoms": 0.414, "formation_energy_eV_per_atom": -1.987, "structure_is_by_analogy": true}, {"formula": "(NH4)3Ga2(PO4)3", "space_group": "C2/c", "share_of_atoms": 0.368, "formation_energy_eV_per_atom": -1.526, "structure_is_from": "the Materials Project"}, {"formula": "Ni3(HPO4)2(OH)2", "space_group": "P2_1/c", "share_of_atoms": 0.218, "formation_energy_eV_per_atom": -1.734, "structure_is_by_analogy": true}], "energy_above_that_mixture_meV_per_atom": -2}, "notes_on_the_results": {"notes": ["The lowest orders that were compared lie within 1 meV per magnetic atom of each other, so in this method the crystal would order only below about 10 K, if at all, unless other pairs of spins couple more strongly.", "Through its 6 O, Ni shares an edge with 1 P, and corners with 2 Ga and 2 P. Through its 5 O, Ga shares corners with 1 Ni and 5 P. Through its 4 O, P1 shares an edge with 1 Ni, and corners with 4 Ga. Through its 4 O, P2 shares corners with 1 Ni and 3 Ga. That count leaves out N.", "The formation energy is relative to N₂ molecules, H₂ molecules, Ni's fitted energy, α-Ga, black P (measured enthalpies usually start from red P or else from white P, which lies higher) and O₂'s fitted energy.", "The magnetic order is undecided, since the lowest states are too close to rank with confidence.", "The gap depends on the order: in r²SCAN+U and on the same k-points, another state, with opposed spins and no net moment, has a gap that is 0.05 eV wider.", "Occupations of the d shells' natural orbitals, out of 1 for each spin, with U = 2.4 eV on Ni: Ni, majority 1.00 × 5 and minority 1.00 × 3, 0.12, 0.11.", "The band gap runs from the top of the valence bands at Γ in the majority spin to the bottom of the conduction bands at the zone-boundary point k = (0.5, 0.5, −0.5) in the other. The least direct gap within one spin lies at the zone-boundary point k = (1, 0, 0). Here k is in the reciprocal axes of the conventional cell."]}, "run_times": {"relaxation_and_ground_state": ["The learned potential PET-OMat, first guess at the structure, which DFT may not use (58 atoms): 26 s on 4 vCPUs (AMD EPYC).", "r²SCAN+U single point, 15 runs: from 5 s (58 atoms, 18 k-points, light settings) to 36 s (116 atoms, 18 k-points, spin-polarised, light settings) on 16 vCPUs (AMD EPYC), summing to 5.6 min.", "r²SCAN+U relaxation, 3 runs (58 atoms, spin-polarised): from 45 s (18 k-points, 8 steps) to 1.7 min (72 k-points, 2 steps) on 16 vCPUs (AMD EPYC), summing to 3.2 min.", "r²SCAN+U single point with band energies, 2 runs (58 atoms, 72 k-points, spin-polarised): 75 s (bands at 42 k-points) and 78 s (bands at 60 k-points) on 16 vCPUs (AMD EPYC).", "Together these used 3.1 vCPU-hours."]}}